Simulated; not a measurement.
{"formula": "RbBaTaS4", "space_group": "Pnma", "property": "Raman spectrum", "method": {"name": "harmonic modes at Γ, from force constants by displacements in r²SCAN+rVV10, and Born charges and Raman tensors by perturbation theory in r²SCAN, with Placzek's formula for a powder's areas at 532 nm and 300 K, off resonance", "program": "The DFT code, with our own scripts for the modes, their symmetries and their areas", "known_error": "In our tests on 40 insulators, half of 110 measured Raman lines were met within 1.4%, and nine in ten within 7%; the line of largest area was the one that is measured strongest in 8 of 10 crystals (whose spectra we took from memory), and no efficiency was set against a measured one."}, "notes": ["Strongest means of largest area. Widths aren't calculated, and a narrow line may stand taller.", "Only a few kinds of bond are examined in naming a mode's motion, so it may also stretch others.", "The values leave out spin–orbit coupling.", "The remaining notes are on the crystal's structure and ground state.", "The gap in r²SCAN+rVV10 is typically 20 to 30% too narrow, by our tests."], "caution": "Some of these results are doubtful; see the notes after them.", "values": {"lines_allowed_by_symmetry": 42, "strongest_line_cm-1": 469, "strongest_line_percent_of_area": 33, "strongest_line_efficiency_1e-9_per_cm_per_sr": 760, "total_efficiency_1e-9_per_cm_per_sr": 2300, "lines": [{"frequency_cm-1": 31, "symmetry": "B3g", "area_percent_of_strongest": null, "kinetic_energy_and_motion": "Ba 71%, S 28%"}, {"frequency_cm-1": 32, "symmetry": "Ag", "area_percent_of_strongest": null, "kinetic_energy_and_motion": "Rb 39%, S 28%, Ta 19%"}, {"frequency_cm-1": 34, "symmetry": "B1g", "area_percent_of_strongest": null, "kinetic_energy_and_motion": "Ba 43%, Ta 31%, S 26%"}, {"frequency_cm-1": 40, "symmetry": "B3g", "area_percent_of_strongest": null, "kinetic_energy_and_motion": "S 81%; turns TaS₄ groups"}, {"frequency_cm-1": 46, "symmetry": "B2g", "area_percent_of_strongest": null, "kinetic_energy_and_motion": "Rb 78%"}, {"frequency_cm-1": 49, "symmetry": "B1g", "area_percent_of_strongest": null, "kinetic_energy_and_motion": "Ba 34%, S 32%, Rb 26%"}, {"frequency_cm-1": 53, "symmetry": "B3g", "area_percent_of_strongest": "<1", "kinetic_energy_and_motion": "Ta 38%, Rb 32%, S 29%; shifts TaS₄ groups"}, {"frequency_cm-1": 55, "symmetry": "Ag", "area_percent_of_strongest": 4, "kinetic_energy_and_motion": "Rb 59%, Ba 17%"}, {"frequency_cm-1": 57, "symmetry": "Ag", "area_percent_of_strongest": 1, "kinetic_energy_and_motion": "Ta 38%, S 26%, Ba 24%; shifts TaS₄ groups"}, {"frequency_cm-1": 65, "symmetry": "B2g", "area_percent_of_strongest": 2, "kinetic_energy_and_motion": "Rb 37%, Ta 33%, S 18%"}, {"frequency_cm-1": 65, "symmetry": "B1g", "area_percent_of_strongest": 2, "kinetic_energy_and_motion": "Rb 60%, S 35%"}, {"frequency_cm-1": 67, "symmetry": "B2g", "area_percent_of_strongest": "<1", "kinetic_energy_and_motion": "Ta 43%, Rb 26%, Ba 17%"}, {"frequency_cm-1": 73, "symmetry": "Ag", "area_percent_of_strongest": 1, "kinetic_energy_and_motion": "Rb 37%, Ba 34%, Ta 16%"}, {"frequency_cm-1": 76, "symmetry": "B3g", "area_percent_of_strongest": "<1", "kinetic_energy_and_motion": "Rb 54%, Ta 23%, S 23%"}, {"frequency_cm-1": 87, "symmetry": "Ag", "area_percent_of_strongest": 3, "kinetic_energy_and_motion": "Ba 42%, Rb 28%, Ta 19%"}, {"frequency_cm-1": 89, "symmetry": "B2g", "area_percent_of_strongest": "<1", "kinetic_energy_and_motion": "Ba 41%, S 40%"}, {"frequency_cm-1": 91, "symmetry": "B1g", "area_percent_of_strongest": "<1", "kinetic_energy_and_motion": "S 60%, Ta 21%"}, {"frequency_cm-1": 96, "symmetry": "B2g", "area_percent_of_strongest": 3, "kinetic_energy_and_motion": "Ba 37%, Rb 30%, Ta 20%"}, {"frequency_cm-1": 103, "symmetry": "B3g", "area_percent_of_strongest": 3, "kinetic_energy_and_motion": "S 77%, Ba 23%; turns TaS₄ groups"}, {"frequency_cm-1": 103, "symmetry": "B2g", "area_percent_of_strongest": "<1", "kinetic_energy_and_motion": "Ba 42%, Rb 22%, Ta 22%"}, {"frequency_cm-1": 106, "symmetry": "Ag", "area_percent_of_strongest": 4, "kinetic_energy_and_motion": "Ba 33%, Ta 24%, Rb 24%"}, {"frequency_cm-1": 107, "symmetry": "B1g", "area_percent_of_strongest": "<1", "kinetic_energy_and_motion": "S 88%; turns TaS₄ groups"}, {"frequency_cm-1": 114, "symmetry": "Ag", "area_percent_of_strongest": 3, "kinetic_energy_and_motion": "S 57%, Ba 30%"}, {"frequency_cm-1": 126, "symmetry": "B2g", "area_percent_of_strongest": 2, "kinetic_energy_and_motion": "S 58%, Ba 38%"}, {"frequency_cm-1": 159, "symmetry": "B1g", "area_percent_of_strongest": 18, "kinetic_energy_and_motion": "S 89%; bends TaS₄ groups"}, {"frequency_cm-1": 167, "symmetry": "B3g", "area_percent_of_strongest": 3, "kinetic_energy_and_motion": "S 82%, Ta 18%; bends TaS₄ groups"}, {"frequency_cm-1": 169, "symmetry": "B1g", "area_percent_of_strongest": 26, "kinetic_energy_and_motion": "S 90%; bends TaS₄ groups"}, {"frequency_cm-1": 171, "symmetry": "B3g", "area_percent_of_strongest": 17, "kinetic_energy_and_motion": "S 99%; bends TaS₄ groups"}, {"frequency_cm-1": 172, "symmetry": "B2g", "area_percent_of_strongest": "<1", "kinetic_energy_and_motion": "S 84%; bends TaS₄ groups"}, {"frequency_cm-1": 174, "symmetry": "Ag", "area_percent_of_strongest": 5, "kinetic_energy_and_motion": "S 88%; bends TaS₄ groups"}, {"frequency_cm-1": 179, "symmetry": "Ag", "area_percent_of_strongest": 31, "kinetic_energy_and_motion": "S 94%; bends TaS₄ groups"}, {"frequency_cm-1": 182, "symmetry": "B2g", "area_percent_of_strongest": 39, "kinetic_energy_and_motion": "S 95%; bends TaS₄ groups"}, {"frequency_cm-1": 194, "symmetry": "B2g", "area_percent_of_strongest": 5, "kinetic_energy_and_motion": "S 93%; bends TaS₄ groups"}, {"frequency_cm-1": 196, "symmetry": "Ag", "area_percent_of_strongest": 8, "kinetic_energy_and_motion": "S 90%; bends TaS₄ groups"}, {"frequency_cm-1": 419, "symmetry": "Ag", "area_percent_of_strongest": 7, "kinetic_energy_and_motion": "S 81%, Ta 19%; stretches Ta–S antisymmetrically"}, {"frequency_cm-1": 430, "symmetry": "B1g", "area_percent_of_strongest": "<1", "kinetic_energy_and_motion": "S 81%, Ta 19%; stretches Ta–S antisymmetrically"}, {"frequency_cm-1": 431, "symmetry": "B2g", "area_percent_of_strongest": 1, "kinetic_energy_and_motion": "S 81%, Ta 19%; stretches Ta–S antisymmetrically"}, {"frequency_cm-1": 431, "symmetry": "B3g", "area_percent_of_strongest": 5, "kinetic_energy_and_motion": "S 81%, Ta 19%; stretches Ta–S antisymmetrically"}, {"frequency_cm-1": 435, "symmetry": "Ag", "area_percent_of_strongest": 5, "kinetic_energy_and_motion": "S 82%, Ta 18%; stretches Ta–S antisymmetrically"}, {"frequency_cm-1": 442, "symmetry": "B2g", "area_percent_of_strongest": 2, "kinetic_energy_and_motion": "S 87%; stretches Ta–S"}, {"frequency_cm-1": 469, "symmetry": "Ag", "area_percent_of_strongest": 100, "kinetic_energy_and_motion": "S 97%; stretches Ta–S"}, {"frequency_cm-1": 471, "symmetry": "B2g", "area_percent_of_strongest": "<1", "kinetic_energy_and_motion": "S 94%; stretches Ta–S"}], "optical_modes_by_where_symmetry_allows_them": {"Raman": "13Ag + 8B1g + 13B2g + 8B3g", "infrared": "12B1u + 7B2u + 12B3u", "neither Raman nor infrared": "8Au"}, "mean_electronic_permittivity": 4.4}, "structure": {"cell": {"a": 9.342, "b": 7.019, "c": 12.456}, "sites": [["Rb", "4c", 0.1358, 0.25, 0.0897], ["Ba", "4c", 0.4792, 0.25, 0.8245], ["Ta", "4c", 0.2306, 0.25, 0.4211], ["S", "4c", 0.3065, 0.25, 0.5941], ["S", "4c", 0.4878, 0.25, 0.0863], ["S", "8d", 0.1826, 0.0099, 0.8375]], "relaxed_in": "r²SCAN+rVV10", "starting_structure": "a calculated one from the Materials Project"}, "ground_state": {"method": "r²SCAN+rVV10", "program": "dft", "energy_above_hull_meV_per_atom": 0, "magnetic_order": "none"}, "notes_on_the_results": {"notes": ["Its lines under 50 cm⁻¹ aren't counted among the strongest, in the shares or in the efficiencies. They lie close to the laser's own line, and their areas go nearly as the inverse square of an unsure frequency. As calculated, and in percent of the strongest line above 50 cm⁻¹, those areas are under 1 at 31, 1 at 32, 2 at 34, 17 at 40, under 1 at 46 and 4 at 49 cm⁻¹.", "In the vibration at 469 cm⁻¹, with the largest move of an atom taken as 0.1 Å, the first-order changes of length include +0.02 to +0.11 Å for Ta–S (2.25 to 2.27 Å long), −0.09 to 0.00 Å for Ba–S (3.22 to 3.69 Å long, and changing most at 3.24) and −0.04 to +0.02 Å for Rb–S (3.29 to 3.83 Å long, and changing most at 3.29).", "For the three strongest lines above 50 cm⁻¹, the sites with at least 15% of the kinetic energy are: S3 (76%) and S1 (17%) in the Ag line at 469 cm⁻¹; S1 (48%), S2 (32%) and S3 (15%) in the B2g line at 182 cm⁻¹; S3 (50%) and S1 (38%) in the Ag line at 179 cm⁻¹. An element's sites are numbered in the structure's order.", "With a least direct gap of only 2.78 eV in r²SCAN+rVV10, the Raman strengths are rough, and in our test a gap of 1.2 eV gave ZnO the wrong strongest line. They grow fast as a gap narrows, so any error in the gap shows in them, and a laser of 2.33 eV that is near the real gap, or above it, gives other strengths, by resonance.", "The lowest frequency is too near zero to tell whether the crystal would distort, since for such a vibration a real one under 20 cm⁻¹ can't be told from an imaginary one.", "The polar mode at 17 cm⁻¹ is so soft that a small error in the forces would move it far.", "An imaginary mode, Au at 18i cm⁻¹, isn't Raman-active, and so isn't among the lines.", "Its harmonic spectrum, by frozen waves, has a mode of 18i cm⁻¹ at Γ, so the crystal may distort at 0 K, and all of this is for the undistorted structure."]}, "run_times": {"this_property": ["r²SCAN+rVV10 finite-difference Γ-point phonons with their ground state (28 atoms, 24 k-points): 4.9 min on 16 vCPUs (Intel Xeon).", "r²SCAN DFPT permittivity and Born charges with their ground state (28 atoms, 24 k-points, further k-points of its own for the field's response): 53 s on 16 vCPUs (AMD EPYC).", "r²SCAN DFPT Raman tensors and χ⁽²⁾ with their ground state (28 atoms, 24 k-points, further k-points of its own for the field's response): 4.7 min on 16 vCPUs (Intel Xeon).", "Together these used 2.8 vCPU-hours."]}}